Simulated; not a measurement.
{"formula": "Mn2CrSe6", "space_group": "C2/m", "property": "surface energy and work function", "of": {"face": "(2 0 -1)", "termination": "3 Se, with Mn2Cr at 1.42 Å beneath it as cut"}, "method": {"name": "r²SCAN+rVV10 on a slab", "program": "dft", "known_error": "In our r²SCAN tests on four faces of Fe and Ni, work functions were 0.25 to 1.0 eV too low, and Fe's mean surface energy matched measurement; other magnets' are untested."}, "notes": ["The slab was started in the crystal's magnetic order, and no other was tried at the face.", "The surface stress is rough: in our test on one face of a metal, it went from 0.8 to 1.9 N/m with the mesh and the thickness.", "Layers, chains or molecules can stay where the learned potential left them, with forces under the limit, so the outer atoms' moves are unsure.", "The moments are sizes, for each element's outermost atoms, however deep those lie. Each is within a sphere whose radius is about 0.4 of its atom's shortest bond, so a change in that bond at the face changes the value by that alone.", "The cut breaks no bond between nearest neighbours.", "The slab is bare and stoichiometric. A learned potential (PET-OMat) chose its cut and starting positions, from which r²SCAN+rVV10 relaxed it. A reconstruction may have been missed, and no other thickness was tried.", "The remaining notes are on the crystal's structure and ground state.", "Without a U, r²SCAN+rVV10 can turn an insulating sulfide or selenide with moments into a metal, as r²SCAN did GaV₄S₈ in our tests, though most such metals had no gap in HSE06 either.", "r²SCAN+rVV10 can give a metal moments that are too large, or that the real one lacks, and can choose the wrong order."], "values": {"surface_energy_J_per_m2": 0.18, "cleavage_energy_meV_per_A2": 22.5, "work_function_eV": 5.82, "tensile_surface_stress_averaged_over_directions_N_per_m": 0.5, "outer_atoms_move_out_from_slab_middle_A": {"Se": 0.03}, "moment_within_spheres_of_topmost_atoms_μB": {"Mn": 3.22, "Cr": 2.77}, "their_moment_within_spheres_in_the_crystal_μB": {"Mn": 3.22, "Cr": 2.77}}, "structure": {"cell": {"a": 15.509, "b": 3.52, "c": 7.261, "beta": 104.95}, "sites": [["Mn", "4i", 0.3341, 0, 0.6675], ["Cr", "2a", 0, 0, 0], ["Se", "4i", 0.1669, 0, 0.0946], ["Se", "4i", 0.168, 0, 0.5726], ["Se", "4i", 0.4981, 0, 0.7542]], "relaxed_in": "r²SCAN+rVV10", "starting_structure": "a calculated one from the Alexandria database", "slab": {"atoms": 18, "thickness_A": 11.9, "surface_cell": {"a": 3.52, "b": 9.32, "gamma": 79.1}}}, "ground_state": {"method": "r²SCAN+rVV10", "program": "dft", "energy_above_hull_meV_per_atom": 7, "magnetic_order": "ferromagnetic"}, "run_times": {"this_property": ["The learned potential PET-OMat, first guess at the structure, which DFT may not use (9 atoms): 12 s on 4 vCPUs (AMD EPYC).", "The learned potential PET-OMat, screening and relaxations of candidate slabs (at most 96 atoms, 16 faces): 2.8 min on 16 vCPUs (AMD EPYC).", "r²SCAN+rVV10 relaxation in a fixed cell (18 atoms, 44 k-points, spin-polarised, cell with vacuum, 4 steps): 66 s on 16 vCPUs (AMD EPYC).", "r²SCAN+rVV10 single point, 2 runs (spin-polarised): 71 s (9 atoms, 1,056 k-points) and 74 s (18 atoms, 96 k-points, cell with vacuum) on 16 vCPUs (AMD EPYC).", "Together these used 1.7 vCPU-hours."]}}